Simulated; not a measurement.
{"material": "Fm-3m PaN(100) on Cmcm HfSi₂(010)", "family": "joints between two conductors", "design": {"substrate": "HfSi2", "film": "PaN", "fit": 1}, "method": "One abrupt interface between two stoichiometric slabs in vacuum, at 0 K, with the film strained to the substrate. Indices are on the axes of each space group's standard setting. Each crystal was relaxed beforehand in r²SCAN+rVV10 in VASP. The learned potential PET-MAD ranked its faces and endings, and with D3 chose the arrangement, and but for magnetic metals and some other magnets set the film's thinning and inner displacements and each slab's far face, which DFT holds as they are. r²SCAN+rVV10 in our DFT code (PAW, 480 eV, dipole correction) relaxed up to 6 Å on each side of the interface, and the same atoms of each slab alone, for up to three pairs of endings. The values are those of the pair with the highest work of separation less the cost of its two cuts, which is the potential's less what the bare slabs gain in DFT.", "check_against_measurements": {"summary": "The works were compared with published values for 30 pairs. The 6 pairs of solid elements, whose values rest on estimated surface energies, were 0.27 J/m² off (root mean square), but the 24 of a metal on a carbide, nitride or boride, mostly measured as liquid drops and then raised by 28% (the median by which the solid metals' calculated surface energies exceed their liquids' measured surface tensions), were 1.3 J/m² too high on average, and their differences hardly beat predicting none (1.15 against 1.26 J/m²). The work functions of 41 faces, nearly all of elements, were 0.31 eV off, and 0.11 eV too low on average. Works between other compounds, and the distance, are unchecked. About a fifth of the library was added after this comparison: most of its magnets, ordered alloys and semimetals, every crystal of over 24 atoms, and those with Pr, Nd or a noble gas.", "properties": {"work of separation": {"bar": "missed, with an error in a change of 1.18 J/m², against a bar of 0.45 and 1.44 for predicting no change", "least_change_taken_as_resolved": "1.45 J/m²"}, "contact potential": {"bar": "missed, with an error in a change of 0.41 eV, against a bar of 0.30 and 0.82 for predicting no change", "least_change_taken_as_resolved": "0.45 eV"}}}, "warnings": ["Nothing tests how far the two crystals would react in time, or whether this interface could be grown. Other faces, endings or oxygen contents can give very different values."], "substrate": {"formula": "HfSi2", "space_group": "Cmcm", "lattice_lengths_A": [3.649, 14.542, 3.638], "face": "(010)", "cells_in_the_ending": 1, "outer_planes_before_relaxing": "Hf, Si at 0.8 Å, Si at 2.3 Å", "on_the_relaxed_bare_face": "each element's outermost atom lies at a depth of 0.0 Å for Hf and 0.2 Å for Si", "bare_work_function_eV": 3.75}, "film": {"formula": "PaN", "space_group": "Fm-3m", "lattice_lengths_A": [4.935, 4.935, 4.935], "face": "(100)", "cells_in_the_ending": 1, "outer_planes_before_relaxing": "PaN, PaN at 2.5 Å", "on_the_relaxed_bare_face": "each element's outermost atom lies at a depth of 0.0 Å for N and 0.1 Å for Pa", "note": "The lattice lengths are the unstrained crystal's, and the bare levels the strained film's.", "bare_work_function_eV": 2.56}, "fit": "1 cell of PaN(100) on 1 of HfSi₂(010), with [01-1] along [001], in 13.3 Å² and 22 atoms; the film is strained by +4.6% and +4.2% in the plane and −3.5% along its normal", "values": {"work_of_separation_J_per_m2": 4.78, "shortest_distance_across_A": 2.23, "contact_potential_eV": -1.2}, "standard_errors": {}, "definitions": {"work_of_separation_J_per_m2": "The energy to part the interface into two relaxed slabs, with the film still strained.", "shortest_distance_across_A": "The shortest distance between an atom of the substrate and one of the film.", "contact_potential_eV": "The film's work function less the substrate's, on the bare faces that join."}, "search": ["the learned potential PET-MAD, with D3's dispersion, relaxed 30 placings of 3 pairs of endings, and has a work of separation of 4.21 J/m² for this one", "HfSi₂ ends, before relaxing and in one cell of its face, in Hf, Si at 0.8 Å, Si at 2.3 Å", "PaN ends, before relaxing and in one cell of its face, in PaN, PaN at 2.5 Å"], "other_endings": ["in the same DFT with HfSi₂ ending in Si₂, Hf at 2.1 Å, Si at 2.9 Å, which ranks 0.49 J/m² behind: contact potential −2.86 eV and work of separation 4.27 J/m², with a bare work function of 5.42 eV for HfSi₂ and Pa–Si nearest across (its joined cell's furthest atom, of N, moved 0.22 Å)", "in the same DFT with HfSi₂ ending in Si, Hf at 0.8 Å, Si₂ at 2.9 Å, which ranks 1.82 J/m² behind: contact potential −1.79 eV and work of separation 2.80 J/m², with a bare work function of 4.34 eV for HfSi₂ and N–Hf nearest across (its joined cell's furthest atom, of Si, moved 0.92 Å)"], "bonding": "shortest distance across 2.23 Å (N–Hf, the film's atom first); contacts within 1.17 times their covalent radii and 0.7 Å of both atoms' shortest: N–Hf 7.5 per nm² at 2.23 Å, Pa–Si 7.5 per nm² at 2.95 Å", "structure": {"cell_A": [[3.638, 0.0, 0.0], [0.0, 3.65, 0.0], [0.0, 0.0, 38.4]], "symbols": "Si Si Hf Si Si Hf Si Si Hf Si Si Hf Pa N Pa N Pa N Pa N Pa N", "substrate_atoms": 12, "positions_from_the_learned_potential_A": [[0.91, 1.82, 7.18], [2.73, 0.0, 7.19], [2.73, 1.82, 9.33], [0.91, 3.65, 9.99], [2.73, 3.65, 11.57], [0.91, 1.82, 12.33], [0.91, 3.65, 14.43], [2.73, 1.82, 14.43], [2.73, 3.65, 16.52], [0.91, 1.82, 17.28], [2.73, 1.82, 18.82], [0.91, 3.65, 19.51], [2.72, 1.81, 31.16], [0.7, 0.07, 31.22], [0.9, 3.63, 28.86], [2.7, 1.83, 28.94], [2.73, 1.82, 26.48], [0.91, 3.64, 26.48], [0.91, 3.64, 24.1], [2.7, 1.83, 24.13], [2.73, 1.82, 21.74], [0.89, 0.0, 21.77]], "relaxed_positions_A": [[0.91, 1.82, 7.18], [2.73, 0.0, 7.19], [2.73, 1.82, 9.33], [0.91, 3.65, 9.99], [2.73, 3.65, 11.57], [0.91, 1.82, 12.33], [0.91, 3.65, 14.43], [2.73, 1.82, 14.43], [2.73, 3.65, 16.52], [0.91, 1.82, 17.33], [2.73, 1.82, 18.89], [0.91, 3.65, 19.6], [2.72, 1.82, 31.32], [0.7, 0.07, 31.38], [0.9, 3.64, 29.01], [2.7, 1.84, 29.09], [2.73, 1.82, 26.64], [0.91, 3.65, 26.64], [0.91, 3.65, 24.24], [2.73, 1.82, 24.21], [2.73, 1.82, 21.84], [0.91, -0.0, 21.83]], "largest_force_eV_per_A": 0.007}, "run_times": ["structure search with the learned potential PET-MAD and D3 (22 atoms): 83 s on 16 vCPUs (AMD EPYC).", "r²SCAN+rVV10 relaxation of a slab in our DFT code, 4 runs (10 to 22 atoms): 59 to 277 s each on 16 vCPUs (AMD EPYC).", "r²SCAN+rVV10 single point of a slab in our DFT code, 4 runs (10 to 22 atoms): 45 to 129 s each on 16 vCPUs (AMD EPYC).", "r²SCAN+rVV10 relaxation of a slab in our DFT code, 3 runs (12 atoms): 21 to 34 s each on 16 vCPUs (AMD EPYC, Intel Xeon).", "r²SCAN+rVV10 single point of a slab in our DFT code, 3 runs (12 atoms): 11 to 19 s each on 16 vCPUs (AMD EPYC)."]}